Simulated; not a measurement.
{"formula": "DyGa6", "space_group": "P4/nbm", "property": "relaxed structure and formation energy", "method": {"name": "r²SCAN", "program": "our DFT code", "known_error": "On compounds of trivalent lanthanides with 4f in the core in our tests, it missed measured volumes by 1.5% and five formation enthalpies by 0.1 eV per atom on average. Its competing phases and elements may have used one too. Put on one zero, their energies agreed within 0.13 meV per atom in nine of ten, but about one magnetic run in fifty ended in another state."}, "notes": ["A learned potential took the relaxation's first steps, and DFT finished it. No distortion of lower symmetry was looked for, except any that an order of spins or orbitals brings, so the crystal may be unstable against one.", "The hull is built from a list of measured and predicted phases of these elements, in the same method. Most of those were relaxed by a learned potential and then loosely by DFT, which in a few left the potential's cell as it was.", "The states at the Fermi level are averaged over about 0.1 eV.", "A label such as Ga1 counts that element's sites, in the structure's order.", "Our list of phases has no other structure of this formula, so none was compared.", "Dy is calculated as trivalent, with its 4f electrons held in the core, so their moment and levels are left out. Its PAW file is pslibrary's, regenerated with an added f projector that was set by agreement with VASP."], "values": {"formation_energy_eV_per_atom": -0.345, "energy_above_hull_meV_per_atom": 0, "band_gap_eV": 0.0, "states_at_fermi_level_per_eV_per_atom": 0.14, "unenhanced_sommerfeld_coefficient_mJ_per_K2_per_mol_of_atoms": 0.33, "density_g_per_cm3": 7.35, "volume_Å3_per_atom": 18.76, "magnetic_order_without_4f_moments": "none", "dimensions_of_bonding": 3, "is_polar": false, "nearest_neighbours_Å": {"Ga–Ga": 2.42, "Dy–Ga": 3.05}, "neighbours": {"Dy": "12 Ga (4 at 3.05 and 8 at 3.20 Å)", "Ga1": "5 Ga (1 at 2.42 and 4 at 2.58 Å) and 4 Dy at 3.20 Å", "Ga2": "10 Ga (3 at 2.50 to 2.58 and 7 at 3.06 to 3.15 Å) and 1 Dy at 3.05 Å"}, "lowest_mixture_of_other_formulas": [{"formula": "DyGa3", "space_group": "P6_3/mmc", "share_of_atoms": 0.571, "formation_energy_eV_per_atom": -0.585, "structure_is_from": "the Materials Project"}, {"formula": "Ga", "share_of_atoms": 0.429}], "energy_above_that_mixture_meV_per_atom": -11}, "structure": {"origin_choice": 2, "cell": {"a": 5.918, "c": 7.497}, "sites": [["Dy", "2c", 0.75, 0.25, 0], ["Ga", "4g", 0.25, 0.25, 0.1613], ["Ga", "8m", 0.0644, 0.9356, 0.3498]], "relaxed_in": "r²SCAN", "before_relaxation": {"source": "a calculated one from the Materials Project", "space_group": "P4/nbm", "origin_choice": 2, "cell": {"a": 5.914, "c": 7.494}, "sites": [["Dy", "2c", 0.75, 0.25, 0], ["Ga", "4g", 0.25, 0.25, 0.1613], ["Ga", "8m", 0.0651, 0.9349, 0.3496]]}}, "notes_on_the_results": {"notes": ["The formation energy is relative to hcp Dy (with weak ferromagnetic 5d moments in r²SCAN; another order or stacking of that metal may lie slightly lower) and α-Ga.", "The relaxed crystal is itself among the listed phases, one from the Materials Project, and the Materials Project or the COD lists a sample in its space group.", "Formation energies here have false steps from one lanthanide to the next. The energy above the hull mostly cancels these steps. These calculations overstate the lanthanides' contraction. In our r²SCAN tests against measured cells, insulators' volumes were typically 2% too large with Pr or Nd and 1 to 2% too small with Dy to Tm, against 0.5% too large with Y, La or Lu.", "No moments survive from a start with parallel spins.", "Its electrons could fill whole bands, but these overlap the next by at least 1.27 eV."]}, "run_times": {"relaxation_and_ground_state": ["The learned potential PET-OMat, first guess at the structure, which DFT may not use (14 atoms): 15 s on 4 vCPUs (AMD EPYC).", "Our DFT code, r²SCAN single point, 4 runs (14 atoms): from 9 s (150 k-points, light settings) to 19 s (360 k-points) on 4 vCPUs (AMD EPYC), summing to 54 s.", "Our DFT code, r²SCAN relaxation (14 atoms, 150 k-points, 8 steps): 11 s on 16 vCPUs (AMD EPYC).", "Our DFT code, r²SCAN single point with band energies (14 atoms, 192 k-points, bands at 90 k-points): 10 s on 16 vCPUs (AMD EPYC).", "Together these used 10 vCPU-minutes."]}}